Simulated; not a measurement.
{"formula": "AgPH2Se2", "space_group": "C2/m", "property": "effective masses", "method": {"name": "r²SCAN+rVV10 without spin–orbit coupling or phonons, as the bare bands' conductivity masses, averaged over each edge's carriers at 300 K", "program": "The DFT code and BoltzTraP2 26.3.1", "known_error": "In our tests against HSE06 with spin–orbit coupling, r²SCAN's mean masses were 8% off for the electrons of 12 semiconductors and 13% off for the holes of nine, which were mostly too light."}, "notes": ["The layers lie in the ab plane.", "A carrier's mass is the harmonic mean over directions.", "The distance to the next band is the least at one k-point, among the states within 0.1 eV of the edge.", "Coordinates of k are in the reciprocal axes of the conventional cell.", "The remaining notes are on the crystal's structure and ground state.", "r²SCAN+rVV10 puts Cu's and Ag's filled d levels too high, so such a compound's gap is typically 0.6 to 1.1 eV too narrow, and can close."], "values": {"electron_mass_mₑ": 0.52, "electron_masses_by_direction_mₑ": {"at 13° from a": 0.34, "along b": 0.59, "at 13° from the normal to the ab plane": 0.88}, "electron_mass_within_layers_mₑ": 0.44, "electron_density_of_states_mass_mₑ": 0.81, "effective_density_of_conduction_states_at_300_K_per_cm3": 1.8e+19, "conduction_bottom_at": "near k = (1.05, 0, −0.39)", "distance_to_the_next_conduction_band_eV": 0.76, "hole_mass_mₑ": 0.87, "hole_masses_by_direction_mₑ": {"along b": 0.4, "at 7° from c": 1.2, "at 7° from the normal to the bc plane": 7.5}, "hole_mass_within_layers_mₑ": 0.71, "hole_density_of_states_mass_mₑ": 1.8, "effective_density_of_valence_states_at_300_K_per_cm3": 6e+19, "valence_top_at": "near k = (0.84, 0, −0.51)", "distance_to_the_next_valence_band_eV": 0.15}, "structure": {"cell": {"a": 10.591, "b": 7.103, "c": 6.458, "beta": 113.51}, "sites": [["Ag", "4g", 0, 0.2349, 0], ["P", "4i", 0.202, 0, 0.7143], ["H", "8j", 0.1248, 0.1564, 0.5941], ["Se", "4i", 0.2105, 0, 0.0579], ["Se", "4i", 0.3959, 0, 0.6701]], "relaxed_in": "r²SCAN+rVV10", "starting_structure": "a calculated one, made by putting other elements into a structure from the Materials Project or the Crystallography Open Database and relaxing it with the learned potential PET-OMat"}, "ground_state": {"method": "r²SCAN+rVV10", "program": "dft", "energy_above_hull_meV_per_atom": 0, "magnetic_order": "none"}, "run_times": {"this_property": ["r²SCAN+rVV10 single point with band energies, 5 runs (12 atoms, 48 k-points): from 10 s (bands at 264 k-points) to 20 s (bands at 76 k-points) on 16 vCPUs, summing to 66 s.", "r²SCAN+rVV10 single point with band energies (12 atoms, 48 k-points, bands at 2 k-points): 8 s on 4 vCPUs (Intel Xeon).", "BoltzTraP2, band interpolation and Boltzmann transport (12 atoms, 3 bands, 556 irreducible k-points): 6 s on 4 vCPUs (Intel Xeon).", "Together these used 19 vCPU-minutes."]}}